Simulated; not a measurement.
{"formula": "AuIrS2", "space_group": "R-3m", "property": "lattice thermal conductivity", "of": {"temperature_K": 600}, "method": {"name": "the phonons' Boltzmann equation with three-phonon, four-phonon and isotope scattering, and wave-like tunnelling between branches, on forces from r²SCAN", "program": "The DFT code, phono3py 4.13 and FourPhonon 1.3, with our own scripts for the force constants", "known_error": "In our test of r²SCAN near 300 K on 44 crystals that are bonded in three dimensions, it lay typically 13% above single crystals' measured values and 50% above polycrystals', and one in ten was off by a factor of 2."}, "notes": ["The conductivity is a mean over directions, for the perfect lattice as it is at 0 K, whether or not that survives to this temperature.", "The force constants were fitted to the forces in 108 randomly displaced supercells, with Born charges found by perturbation theory with r²SCAN.", "The strongest bonds set the cubic forces' share, which says little of a loosely held atom.", "The carriers' medians are weighted by the heat that each mode carries, and that of the free path needn't be the product of the other two. These medians follow whichever modes still carry the heat, so more scattering can raise them.", "Branches are counted from the lowest at each wavevector.", "The phonons' mesh has 3,969 wavevectors, and a listed mode's share of the heat is that of all its equivalent wavevectors together. The modes nearest Γ also stand for the longer waves that the mesh misses, so their shares, and those of the lowest frequencies, depend on the mesh. The four-phonon rates are sampled at random, so the lifetime and share of a mode that is scattered mostly that way can be far off.", "The grains' walls are taken to scatter every phonon. The values by axis within one grain include tunnelling.", "The crystal is taken as perfectly ordered, and any mixing of its elements on one kind of site, as in a solid solution, would usually lower the conductivity, and greatly if their masses differ widely.", "Wavevectors q are in the reciprocal axes of the conventional cell.", "The values leave out spin–orbit coupling.", "The remaining notes are on the crystal's structure and ground state.", "The gap in r²SCAN is typically 20 to 30% too narrow, by our tests."], "structure": {"cell": {"a": 3.582, "c": 20.759}, "sites": [["Au", "3a", 0, 0, 0], ["Ir", "3b", 0, 0, 0.5], ["S", "6c", 0, 0, 0.1109]], "relaxed_in": "r²SCAN", "starting_structure": "a calculated one from the Open Quantum Materials Database"}, "values": {"conductivity_W_per_m_K": 16, "conductivity_by_axis_W_per_m_K": {"a": 16, "b": 16, "c": 15}, "isotopically_pure_conductivity_W_per_m_K": 16, "conductivity_in_100_nm_grains_W_per_m_K": 9.0, "conductivity_by_axis_within_one_100_nm_grain_W_per_m_K": {"a": 9.3, "b": 9.3, "c": 8.4}, "frequency_below_which_heat_is_carried_in_100_nm_grains_cm-1": {"50%": 91, "90%": 157}, "percent_of_heat_by_the_lowest_three_branches_in_100_nm_grains": 49, "lattice_thermal_diffusivity_mm2_per_s": 7.7, "isochoric_heat_capacity_MJ_per_m3_K": 2.08, "heat_carriers": {"median_free_path_nm": 56, "median_speed_km_per_s": 2.5, "median_lifetime_ps": 21, "percent_of_heat_capacity_that_carries_half_the_heat": 2.9}, "frequency_below_which_heat_is_carried_cm-1": {"50%": 68, "90%": 139}, "percent_of_heat_by_frequency_cm-1": {"0 to 20": 12, "20 to 40": 23, "40 to 60": 11, "60 to 80": 12, "80 to 100": 14, "100 to 120": 10, "120 to 140": 9, "140 to 160": 4, "160 to 180": 2, "over 180": 3}, "percent_of_heat_by_branch": {"1": 17, "2": 17, "3": 29, "4": 16, "5": 14, "6": 4, "7 to 12": 2}, "modes_that_carry_the_most_heat": [{"branch": 1, "at": "q = (1/21, 0, 0)", "equivalent_wavevectors": 6, "frequency_cm-1": 8, "speed_km_per_s": 1.7, "lifetime_ps": 1100, "percent_of_heat": 2.8}, {"branch": 3, "at": "q = (1/21, 0, 0)", "equivalent_wavevectors": 6, "frequency_cm-1": 21, "speed_km_per_s": 3.9, "lifetime_ps": 200, "percent_of_heat": 2.6}, {"branch": 2, "at": "q = (1/21, 0, 0)", "equivalent_wavevectors": 6, "frequency_cm-1": 12, "speed_km_per_s": 2.3, "lifetime_ps": 370, "percent_of_heat": 1.7}, {"branch": 3, "at": "q = (0, 1/21, 1/3)", "equivalent_wavevectors": 6, "frequency_cm-1": 35, "speed_km_per_s": 5.1, "lifetime_ps": 71, "percent_of_heat": 1.5}, {"branch": 3, "at": "q = (1/21, 0, 1/3)", "equivalent_wavevectors": 6, "frequency_cm-1": 35, "speed_km_per_s": 5.1, "lifetime_ps": 70, "percent_of_heat": 1.5}, {"branch": 1, "at": "q = (1/21, 0, 1/3)", "equivalent_wavevectors": 6, "frequency_cm-1": 15, "speed_km_per_s": 2.2, "lifetime_ps": 340, "percent_of_heat": 1.4}, {"branch": 2, "at": "q = (0, 1/21, 1/3)", "equivalent_wavevectors": 6, "frequency_cm-1": 19, "speed_km_per_s": 2.7, "lifetime_ps": 210, "percent_of_heat": 1.3}, {"branch": 2, "at": "q = (1/21, 0, 1/3)", "equivalent_wavevectors": 6, "frequency_cm-1": 19, "speed_km_per_s": 2.6, "lifetime_ps": 180, "percent_of_heat": 1.0}], "heat_capacity_weighted_anharmonic_linewidth_percent_of_frequency": 1.1, "cubic_forces_at_classical_thermal_displacements_percent_of_harmonic": 18, "four_phonon_percent_of_heat_carrying_phonons_scattering": 22, "tunnelling_percent_of_conductivity": 0}, "ground_state": {"method": "r²SCAN", "program": "dft", "energy_above_hull_meV_per_atom": 0, "magnetic_order": "none"}, "notes_on_the_results": {"notes": ["The conductivity would be 48% higher without four-phonon scattering, and 1% lower in the relaxation-time approximation. The rise without four-phonon scattering is more than those collisions' share suggests, partly since it rests on modes with little other scattering, which are sampled coarsely.", "Our own correction for the longest sound waves, which phono3py's mesh samples poorly, gives 7% of the conductivity.", "By the fitted force constants, the lowest optical mode at Γ is 79 cm⁻¹, moving the atoms mostly perpendicular to c, with 56% of its kinetic energy on Au and 38% on Ir; and the lowest mode of the waves that double the cell, at q = (0, 1/2, 1), is 25 cm⁻¹, moving the atoms mostly perpendicular to c, with 96% of its kinetic energy on Au. Under 40 cm⁻¹ the fit can be off by tens of cm⁻¹, and can hide a weak instability. A mode can be low because its atoms are heavy, so these shares needn't show which atom is held most loosely.", "A separate calculation of its harmonic spectrum, by frozen waves, found no imaginary mode at its own wavevectors."]}, "run_times": {"this_property": ["Drawing of randomly displaced supercells: 1 s on 4 vCPUs (Intel Xeon).", "r²SCAN single point, 106 runs: from 8 s (16 atoms, 18 k-points) to 30 s (32 atoms, 12 k-points) on 4 vCPUs (AMD EPYC), summing to 32 min.", "r²SCAN single point, 6 runs: from 9 s (28 atoms, 20 k-points) to 18 s (32 atoms, 24 k-points) on 16 vCPUs (AMD EPYC), summing to 85 s.", "r²SCAN DFPT permittivity and Born charges with their ground state (4 atoms, 242 k-points, further k-points of its own for the field's response): 21 s on 4 vCPUs (AMD EPYC).", "phono3py and FourPhonon, phonon Boltzmann transport with three-phonon scattering and randomly sampled four-phonon processes, after a fit of force constants to given forces (4 atoms, 3,969 three-phonon q-points): 5.7 min on 16 vCPUs (AMD EPYC).", "Together these used 4.0 vCPU-hours."]}}